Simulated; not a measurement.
{"formula": "BaIr2Zn5", "space_group": "Immm", "property": "Bader charges", "method": {"name": "r²SCAN, with Bader's analysis of the density", "program": "our DFT code", "known_error": "In our tests on over 100 crystals, our DFT code's and VASP's mean charges of an element differed by 0.01 e in the median, and by about 0.3 e at most, in perchlorates, where our DFT code's match a calculation with all the electrons."}, "notes": ["Sites are numbered by element in the order of the structure's list, and are given only where an element's atoms differ by 0.05 e or more.", "A Bader charge is not an oxidation state: in a salt it's usually smaller, and in an alloy it also counts how the atoms share the space.", "Our own script averages the atoms' charges, and gives any maximum of the density on a bond between two like atoms of a non-metal or metalloid to those atoms.", "Electrons between the atoms, as in an electride, count as an atom's unless the density has a maximum there.", "The values leave out spin–orbit coupling."], "values": {"mean_charges_e": {"Ba": 1.31, "Ir": -1.31, "Zn": 0.26}, "charges_of_unlike_sites_e": {"Zn1": 0.21, "Zn2": 0.28}, "mean_basin_volumes_Å3": {"Ba": 27.8, "Ir": 25.4, "Zn": 17.0}}, "structure": {"cell": {"a": 4.232, "b": 7.406, "c": 10.426}, "sites": [["Ba", "2a", 0, 0, 0], ["Ir", "4j", 0.5, 0, 0.2677], ["Zn", "2d", 0.5, 0, 0.5], ["Zn", "8l", 0, 0.1795, 0.3131]], "relaxed_in": "r²SCAN", "starting_structure": "a calculated one from the Alexandria database"}, "ground_state": {"method": "r²SCAN", "program": "our DFT code", "energy_above_hull_meV_per_atom": 85, "magnetic_order": "none"}, "run_times": {"this_property": ["Our DFT code, r²SCAN single point with Bader charges (8 atoms, 540 k-points): 31 s on 4 vCPUs (AMD EPYC)."]}}